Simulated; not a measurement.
{"formula": "Sr6P2ON", "space_group": "C2/m", "property": "relaxed structure and formation energy", "method": {"name": "r²SCAN+rVV10", "program": "dft"}, "notes": ["A learned potential took the relaxation's first steps, and DFT finished it. No distortion of lower symmetry was looked for, except any that an order of spins or orbitals brings, so the crystal may be unstable against one.", "The hull is built from a list of measured and predicted phases of these elements, in the same method. Most of those were relaxed by a learned potential and then loosely by DFT, which in a few left the potential's cell as it was.", "The states at the Fermi level are averaged over about 0.1 eV.", "A label such as Sr1 counts that element's sites, in the structure's order.", "Our list of phases has no other structure of this formula, so none was compared."], "values": {"formation_energy_eV_per_atom": -1.376, "energy_above_hull_meV_per_atom": 107, "cohesive_energy_eV_per_atom": 4.02, "band_gap_eV": 0.0, "states_at_fermi_level_per_eV_per_atom": 0.26, "unenhanced_sommerfeld_coefficient_mJ_per_K2_per_mol_of_atoms": 0.61, "density_g_per_cm3": 4.15, "volume_Å3_per_atom": 24.74, "magnetic_order": "none", "dimensions_of_bonding": 3, "is_polar": false, "nearest_neighbours_Å": {"Sr–N": 2.51, "Sr–O": 2.54, "Sr–P": 3.06}, "neighbours": {"Sr1": "1 N at 2.53 Å, 1 O at 2.56 Å (N–Sr–O 155°), 3 P (1 at 3.06 and 2 at 3.57 Å) and 8 Sr (2 at 3.55, 4 at 3.59 and 2 at 3.62 Å) [1 more P at 4.01 Å]", "Sr2": "1 N at 2.51 Å, 1 O at 2.54 Å (N–Sr–O 161°), 4 P (2 at 3.20 to 3.21 and 2 at 3.85 to 3.86 Å) and 8 Sr at 3.50 to 3.65 Å [SrNOP₄ octahedron, uneven bonds, angles 82 to 99°]", "P": "11 Sr at 3.06 to 3.86 Å", "O": "6 Sr (4 at 2.54 and 2 at 2.56 Å)", "N": "6 Sr (4 at 2.51 and 2 at 2.53 Å)"}, "lowest_mixture_of_other_formulas": [{"formula": "Sr4P2O", "space_group": "I4/mmm", "share_of_atoms": 0.7, "formation_energy_eV_per_atom": -1.809, "structure_is_from": "the Materials Project"}, {"formula": "Sr2N", "space_group": "R-3m", "share_of_atoms": 0.3, "formation_energy_eV_per_atom": -0.724, "structure_is_from": "the Materials Project"}], "energy_above_that_mixture_meV_per_atom": 107}, "structure": {"cell": {"a": 12.19, "b": 7.04, "c": 7.07, "beta": 125.34}, "sites": [["Sr", "4i", 0.2515, 0, 0.3288], ["Sr", "8j", 0.0417, 0.2511, 0.7899], ["P", "4i", 0.2508, 0, 0.7606], ["O", "2a", 0, 0, 0], ["N", "2d", 0, 0.5, 0.5]], "relaxed_in": "r²SCAN+rVV10", "before_relaxation": {"source": "a calculated one from the Alexandria database", "space_group": "C2/m", "cell": {"a": 12.351, "b": 7.146, "c": 7.123, "beta": 125.08}, "sites": [["Sr", "4i", 0.2526, 0, 0.3372], ["Sr", "8j", 0.046, 0.2513, 0.7939], ["P", "4i", 0.2507, 0, 0.7655], ["O", "2a", 0, 0, 0], ["N", "2d", 0, 0.5, 0.5]]}}, "notes_on_the_results": {"notes": ["Through its 3 P, 1 O and 1 N, Sr1 shares faces with 4 Sr, edges with 6 Sr, and corners with 16 Sr (Sr–N/O/P–Sr 111 to 180°). Through its 4 P, 1 O and 1 N, Sr2 shares faces with 6 Sr, edges with 6 Sr, and corners with 20 Sr (Sr–N/O/P–Sr 111 to 180°).", "The formation energy is relative to fcc Sr (ferromagnetic in r²SCAN+rVV10, unlike the real metal; the moments lower that metal by about 8 meV per Sr atom), black P (measured enthalpies usually start from red P or else from white P, which lies higher), O₂ molecules and N₂ molecules.", "No moments survive from a start with parallel spins."], "on_the_method": {"known_error": "On compounds with a large volume per atom in our tests, it missed measured formation enthalpies by 0.06 eV per atom and volumes by 1.7% on average. Its competing phases and elements may have used any of our builds. Put on one zero, their energies agreed within 0.13 meV per atom in nine of ten, but about one magnetic run in fifty ended in another state."}}, "run_times": {"relaxation_and_ground_state": ["The learned potential PET-MAD, first guess at the structure, which DFT may not use (10 atoms): 14 s on 4 vCPUs (Intel Xeon).", "r²SCAN+rVV10 single point, 2 runs (10 atoms): 12 s (5×5×5 k-mesh, light settings) and 27 s (48 k-points, spin-polarised) on 4 vCPUs (Intel Xeon).", "r²SCAN+rVV10 single point, 2 runs (10 atoms): 15 s (5×5×5 k-mesh, spin-polarised, light settings) and 20 s (7×7×7 k-mesh) on 16 vCPUs (Intel Xeon).", "r²SCAN+rVV10 relaxation, 2 runs (10 atoms): 13 s (144 k-points, 5 steps) and 28 s (7×7×7 k-mesh, 3 steps) on 16 vCPUs (Intel Xeon).", "r²SCAN+rVV10 single point with band energies (10 atoms, 192 k-points, bands at 290 k-points): 26 s on 16 vCPUs (Intel Xeon).", "Together these used 31 vCPU-minutes."]}}